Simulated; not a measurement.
{"material": "amorphous As₄₈Ge₁₇S₃₀Te₅", "family": "selector and phase-change alloys", "design": {"base": "As", "second": "Te", "second_percent": 5, "third": "Ge", "third_percent": 17, "fourth": "S", "fourth_percent": 30}, "nominal_atomic_percent": {"As": 48.0, "Ge": 17.0, "S": 30.0, "Te": 5.0}, "method": "One cell of this glass, which learned potentials quenched from the melt and DFT then relaxed. One cell's values scatter about the glass's. The melts were cooled under a load, which was chosen to bring six trial glasses near their measured densities. So fast a quench leaves more disorder than a real glass has, and the composition may really crystallise or unmix. VASP then calculated the cells in r²SCAN+rVV10 at one k-point, without spin. A cell counts as relaxed if no force is over 0.15 eV/Å. A learned potential proposes how the ions follow a strain or a field, and directions in which it slides are pinned. That can leave one cell's modulus a fifth too high. The moduli are Voigt's averages, an upper bound. Neighbours are counted within 0.4 Å of the sum of their covalent radii but not across four-membered rings, and their means are over the atoms. The mean bond length averages each kind of bond's median. The formation energy is from the elements' crystals and molecules, whose runs had their own cutoff and k-meshes, with no correction. The electrons' responses are plain r²SCAN's. The spectrum is of independent electrons on a finer mesh, with the empty bands raised by HSE06's shift. Tauc's line is fitted where α is 100,000 to 400,000 per cm. The index is at 1550 nm, from that spectrum alone. The index leaves out the defects' absorption, below the Tauc gap or under 0.25 eV in r²SCAN. A nearly gapless cell's index can be a fifth from the others'.", "check_against_measurements": {"summary": "Against measurements on chalcogenide films and glasses, this method's mean error, and its root-mean-square error in a change, were: density 3% low and 4% (32 cases, and 1 with no value); Young's modulus 14% low and 20% (32 cases); index 7% high and 11% (18 cases); dielectric constant κ 4% high and 24% (8 cases, and 2 with no value); Tauc gap 22% low and 29% (27 cases). Over amorphous materials of all sorts, they were 1% high and 2% for 50 bond lengths, and 1% high and 13% for 53 coordination numbers. Between like materials the Tauc gap did no better than predicting no change. There were too few cases to judge dielectric constant κ. No formation energy or thermal conductivity was compared.", "properties": {"density": {"bar": "met", "least_change_taken_as_resolved": "10%"}, "Young's modulus": {"bar": "missed, with an error in a change of 20%, against a bar of 13% and 44% for predicting no change", "least_change_taken_as_resolved": "22%"}, "refractive index": {"bar": "missed, with an error in a change of 11%, against a bar of 3.5% and 22% for predicting no change", "least_change_taken_as_resolved": "13%"}, "mean bond length": {"bar": "missed, with an error in a change of 2.7% among films, against a bar of 2% and 22% for predicting no change", "least_change_taken_as_resolved": "4%"}, "mean coordination number": {"bar": "missed, with an error in a change of 13% (15% among films), against a bar of 10% and 69% for predicting no change", "least_change_taken_as_resolved": "17%"}}, "failed": {"Tauc gap, between like materials": "an error in a change of 29%, against a bar of 9% and 24% for predicting no change"}}, "atoms_in_the_cell": {"As": 48, "Ge": 17, "S": 30, "Te": 5}, "density_g_per_cm3": 4.059, "youngs_modulus_gpa": 27.028, "mean_coordination": 2.82, "mean_bond_length_angstrom": 2.399, "formation_energy_ev_per_atom": -0.047, "static_dielectric_constant": 10.56, "refractive_index": 3.079, "tauc_gap_ev": 1.333, "bulk_modulus_gpa": 21.085, "shear_modulus_gpa": 10.506, "electronic_dielectric_constant": 8.765, "hse06_gap_between_levels_at_gamma_ev": 1.22, "failures": [], "structure_from_the_learned_potential": {"cubic_cell_side_angstrom": 13.797, "positions_angstrom": {"As": [[9.047, 4.965, 1.536], [9.928, 7.139, 3.993], [11.21, 4.698, 10.557], [4.707, 4.522, 0.659], [0.086, 12.541, 4.688], [2.637, 2.099, 9.404], [13.16, 2.555, 4.852], [6.284, 1.365, 3.797], [0.364, 9.507, 6.154], [6.031, 12.936, 11.526], [0.509, 7.243, 7.192], [7.768, 1.707, 13.77], [8.386, 6.682, 9.156], [12.695, 4.217, 3.068], [6.203, 5.15, 12.605], [13.425, 8.472, 4.002], [3.675, 6.091, 6.236], [12.596, 12.513, 9.961], [8.645, 7.339, 11.569], [3.356, 7.633, 12.435], [11.728, 5.575, 4.909], [10.569, 13.439, 12.293], [11.968, 8.692, 9.524], [1.009, 11.315, 1.842], [3.499, 4.106, 10.609], [12.335, 3.047, 13.33], [0.241, 0.12, 11.504], [11.855, 7.172, 7.55], [11.327, 0.055, 6.456], [12.603, 0.568, 13.489], [8.454, 9.793, 11.334], [11.037, 7.081, 11.134], [12.821, 0.584, 3.345], [2.195, 12.882, 3.384], [2.869, 1.597, 6.005], [4.284, 4.868, 4.178], [12.28, 4.844, 8.319], [8.93, 4.314, 9.671], [5.827, 3.4, 10.859], [0.35, 6.287, 4.897], [10.181, 10.175, 13.077], [1.224, 1.102, 2.311], [8.318, 4.051, 13.16], [2.52, 10.047, 5.004], [1.728, 2.777, 4.119], [0.015, 0.174, 6.73], [1.7, 9.157, 2.847], [2.4, 11.66, 13.611]], "Ge": [[5.62, 10.738, 7.376], [4.68, 7.991, 2.655], [4.943, 2.793, 5.36], [5.672, 1.461, 12.395], [4.612, 10.694, 0.249], [12.751, 7.418, 12.899], [10.196, 10.761, 4.511], [3.434, 6.607, 0.908], [6.624, 5.594, 4.001], [4.193, 8.249, 5.125], [1.853, 9.604, 12.371], [0.823, 4.332, 13.742], [10.699, 8.526, 2.117], [7.385, 12.835, 5.302], [3.718, 11.043, 9.63], [3.069, 3.495, 12.952], [5.855, 5.501, 7.198]], "S": [[8.115, 1.141, 5.148], [0.375, 12.43, 8.32], [6.188, 12.223, 13.709], [4.979, 10.208, 2.386], [2.242, 3.223, 7.466], [1.498, 5.71, 1.669], [8.919, 1.118, 11.876], [6.131, 6.407, 9.212], [7.543, 6.221, 5.936], [3.834, 12.76, 11.034], [7.377, 12.14, 7.417], [6.001, 3.262, 7.309], [7.905, 3.917, 3.181], [9.841, 8.787, 5.507], [3.615, 1.346, 13.368], [13.448, 9.523, 12.802], [0.441, 5.949, 12.104], [5.172, 8.951, 12.716], [9.654, 12.224, 0.124], [8.335, 11.628, 3.692], [5.345, 13.174, 4.515], [11.136, 11.579, 6.36], [3.616, 11.747, 7.492], [11.491, 10.576, 2.69], [6.084, 9.341, 5.743], [1.838, 9.957, 10.116], [6.818, 7.193, 2.47], [12.113, 7.003, 1.191], [8.968, 8.986, 0.767], [5.562, 9.817, 9.406]], "Te": [[10.095, 3.77, 7.354], [10.791, 2.878, 1.765], [0.18, 2.426, 10.306], [10.854, 0.429, 8.971], [9.816, 10.173, 9.149]]}}, "structure_relaxed_by_dft": {"cubic_cell_side_angstrom": 13.805, "positions_angstrom": {"As": [[9.095, 4.886, 1.492], [9.977, 7.072, 3.883], [11.388, 4.643, 10.673], [4.769, 4.647, 0.623], [0.126, 12.55, 4.658], [2.635, 2.184, 9.51], [13.18, 2.578, 4.789], [6.224, 1.416, 3.784], [0.526, 9.498, 6.388], [5.936, 12.994, 11.632], [0.557, 7.139, 7.253], [7.777, 1.681, 13.675], [8.583, 6.448, 9.21], [12.608, 4.212, 2.996], [6.294, 5.188, 12.582], [13.402, 8.605, 4.239], [3.735, 6.154, 6.284], [12.649, 12.385, 9.812], [8.695, 7.133, 11.619], [3.333, 7.802, 12.479], [11.725, 5.546, 4.916], [10.292, 13.135, 12.075], [11.943, 8.676, 9.503], [0.937, 11.34, 1.885], [3.484, 4.27, 10.604], [12.424, 2.417, 13.689], [0.131, 13.692, 11.573], [11.894, 7.13, 7.557], [11.294, 13.782, 6.372], [12.282, 13.788, 13.424], [8.346, 9.553, 11.276], [11.123, 7.065, 11.18], [12.844, 0.582, 3.28], [2.228, 12.894, 3.36], [2.827, 1.61, 6.064], [4.271, 4.904, 4.226], [12.324, 4.777, 8.347], [9.115, 4.082, 9.827], [5.8, 3.511, 10.81], [0.303, 6.324, 4.9], [10.072, 10.06, 12.979], [1.256, 1.106, 2.253], [8.387, 4.001, 13.111], [2.549, 10.064, 5.03], [1.75, 2.776, 4.108], [13.778, 0.227, 6.638], [1.628, 9.163, 2.906], [2.35, 11.744, 13.692]], "Ge": [[5.649, 10.798, 7.391], [4.745, 8.082, 2.673], [4.912, 2.821, 5.423], [5.612, 1.577, 12.349], [4.559, 10.812, 0.335], [12.9, 7.516, 12.88], [10.202, 10.708, 4.428], [3.551, 6.762, 0.92], [6.623, 5.615, 3.951], [4.252, 8.306, 5.136], [1.804, 9.746, 12.397], [0.739, 4.592, 0.093], [10.784, 8.462, 2.029], [7.396, 12.866, 5.268], [3.69, 11.132, 9.641], [2.983, 3.727, 12.995], [5.929, 5.552, 7.19]], "S": [[8.123, 1.169, 5.038], [0.515, 12.584, 8.288], [5.925, 12.553, 0.089], [4.975, 10.315, 2.466], [2.116, 3.218, 7.53], [1.678, 5.943, 1.775], [8.83, 1.016, 11.754], [6.312, 6.457, 9.189], [7.599, 6.213, 5.876], [3.747, 12.863, 11.043], [7.416, 12.202, 7.397], [6.013, 3.298, 7.335], [7.865, 3.919, 3.125], [9.769, 8.725, 5.384], [3.588, 1.568, 13.366], [13.386, 9.684, 12.769], [0.735, 6.266, 12.097], [5.158, 9.196, 12.702], [9.238, 12.02, 13.707], [8.381, 11.683, 3.647], [5.343, 13.191, 4.496], [11.16, 11.505, 6.302], [3.633, 11.785, 7.475], [11.419, 10.568, 2.535], [6.158, 9.369, 5.796], [1.829, 10.003, 10.117], [6.881, 7.283, 2.501], [12.311, 7.034, 1.182], [9.014, 8.752, 0.67], [5.573, 9.938, 9.453]], "Te": [[10.116, 3.744, 7.357], [10.734, 2.681, 1.868], [0.247, 2.345, 10.691], [10.932, 0.349, 8.916], [9.665, 9.92, 9.076]]}}, "run_times": ["melt and quench on a learned NEP in LAMMPS, and an anneal on PET-MAD-S 1.6, 6 runs (100 atoms): 1,122 to 1,269 s each on 4 vCPUs (AMD EPYC).", "r²SCAN+rVV10 relaxation in VASP, 6 runs (100 atoms): 509 to 2,890 s each on 16 vCPUs (AMD EPYC).", "r²SCAN response to a field in VASP, 3 runs (100 atoms): 1,355 to 2,629 s each on 16 vCPUs (AMD EPYC, Intel Xeon).", "r²SCAN+rVV10 force constants in VASP, 3 runs (100 atoms): 433 to 729 s each on 16 vCPUs (AMD EPYC, Intel Xeon).", "r²SCAN+rVV10 elastic constants in VASP, 6 runs (100 atoms): 596 to 1,744 s each on 16 vCPUs (AMD EPYC, Intel Xeon).", "HSE06 levels in VASP, 4 runs (100 atoms): 111 to 230 s each on 16 vCPUs (AMD EPYC, Intel Xeon).", "r²SCAN optical spectrum in VASP, 4 runs (100 atoms): 518 to 652 s each on 16 vCPUs (AMD EPYC, Intel Xeon).", "r²SCAN response to a field in VASP, with no result: 3,947 s on 16 vCPUs (AMD EPYC)."]}